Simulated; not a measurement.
{"formula": "Ca5Sb3", "space_group": "P6_3/mcm", "property": "orbital make-up of the electronic states", "method": {"name": "r²SCAN+rVV10, with Löwdin's projections of the states", "program": "our DFT code", "known_error": "In our tests on 61 crystals, our DFT code and VASP agreed within 0.05 eV on a centre and 1 point on a share nine times in ten, but another choice of orbitals often changes a share by 10 to 60% of itself, and typically moves a centre by 0.1 eV, or by 0.3 for an early metal's d and 0.7 for a metal's p."}, "notes": ["Our DFT code projects the states on free atoms' orbitals, made orthogonal by Löwdin's method, and our own script averages over energy, so counts and shares are approximate.", "A shell's centre is the mean energy of the middle 80% of its filled states, over all its element's atoms, and its marks are the means around their 10% and 90% points. Its count includes its share of the bonds, so a formally empty shell has one too.", "Energies are from the Fermi level, and states are counted down to −17 eV. A shell may have gaps between its marks, so its centre is a mean and needn't be a level. Weight in a distant band can pull a mark far out, and the centre too.", "Densities of states are of both spins, and are converged to about 5%, except beside narrow peaks and in dips. Those at the Fermi level are averaged over about 0.1 eV, so beside a steep edge they take in its tail.", "The rest of the states lies in shells that aren't named, such as most elements' outer s, or in no orbital, as between the atoms. Most metals' empty p shells aren't projected on, so their neighbours' counts and shares take in part of that weight.", "The empty d shell of Ca is projected on for the shares, and not for the counts.", "The d shell of Ca is wide enough to take in part of the neighbours' states, so its weight at the Fermi level can be too high.", "These states are calculated without spin–orbit coupling, which would split Sb 5p.", "The remaining notes are on the crystal's structure and ground state.", "A real form can lie above another if it is made at high pressure or temperature. DFT can also misrank two forms, as r²SCAN puts rutile above anatase, and hcp Co above bcc.", "r²SCAN+rVV10 can give a metal moments that are too large, or that the real one lacks, and can choose the wrong order."], "caution": "The crystal's structure or ground state is in some doubt; see the notes after the results.", "values": {"filled_shells": {"Sb 5s": {"electrons_per_atom": 1.8, "centre_eV": -9.63, "lower_mark_eV": -10.1, "upper_mark_eV": -8.3}, "Sb 5p": {"electrons_per_atom": 4.9, "centre_eV": -2.77, "lower_mark_eV": -4.0, "upper_mark_eV": -1.6}}, "states_at_the_fermi_level_per_eV_per_atom": 0.093, "mean_states_per_eV_per_atom_in_ranges_from_the_fermi_level": {"−1.5 to 0 eV": 0.15, "−0.3 to 0 eV": 0.059, "0 to 0.3 eV": 0.15, "0 to 1.5 eV": 0.69}, "shares_at_the_fermi_level_percent": {"Ca 3d": 62, "Sb 5p": 7, "Sb 5s": 1, "the rest": 30}, "states_at_the_fermi_level_per_eV_per_atom_of_its_element": {"Ca 3d": 0.092, "Sb 5s": 0.004, "Sb 5p": 0.017}}, "structure": {"cell": {"a": 9.012, "c": 6.939}, "sites": [["Ca", "4d", "1/3", "2/3", 0], ["Ca", "6g", 0.2519, 0, 0.25], ["Sb", "6g", 0.6114, 0, 0.25]], "relaxed_in": "r²SCAN+rVV10", "starting_structure": "a measured one from the Crystallography Open Database"}, "ground_state": {"method": "r²SCAN+rVV10", "program": "our DFT code", "energy_above_hull_meV_per_atom": 9, "magnetic_order": "ferromagnetic", "kind_of_order_is_decided_in_this_method": false}, "notes_on_the_results": {"notes": ["Within 1.5 eV of the Fermi level the density of states, per eV and atom and averaged over about 0.1 eV, is highest (1.10) at +1.25 eV. Within 1.5 eV of the Fermi level it is lowest (0.056) at −0.15 eV.", "The remaining notes are on the crystal's structure and ground state.", "The crystal lies 9 meV per atom above another structure of this formula, one from the Materials Project in space group Pnma.", "The magnetic order is undecided, since a rougher run with opposed spins, which are slight within the atomic spheres, ended near or below parallel spins and wasn't followed up.", "The ground state's bands, in r²SCAN+rVV10, touch or overlap only slightly, and that functional can close a real gap."]}, "run_times": {"this_property": ["Our DFT code, r²SCAN+rVV10 single point with density of states, 2 runs (16 atoms, 5×5×5 k-mesh, 810-point k-mesh for the density of states, spin-polarised): 76 to 77 s each on 16 vCPUs (AMD EPYC).", "Of these, the runs added for the analysis of the shells (methods run: r²SCAN+rVV10) used 20 vCPU-minutes.", "Of these, the runs added for the analysis of the Fermi level (methods run: r²SCAN+rVV10) used 21 vCPU-minutes.", "A calculation may also rest on runs that weren't added for it."]}}